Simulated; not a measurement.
{"formula": "SrAuZn2Ga", "space_group": "Imm2", "property": "optical response and colour of a metal", "method": {"name": "r²SCAN", "program": "dft", "known_error": "In our tests on 21 metals, its reflectance near 633 nm missed the measured one by 4 percentage points in the median, but by 19 to 28 in copper, TiN and AuAl₂, and in an earlier test by 38 in VN."}, "notes": ["The spectrum is that of independent particles, without local fields or spin–orbit coupling. The free electrons' damping isn't calculated, but taken as 0.1 eV. The transitions between bands are smeared by 0.1 eV, and their lifetimes, which would smooth peaks and dips, are left out.", "A reflectance is a flat surface's at normal incidence, and the colour is that of its mirror reflection in daylight. They and ε are means over polarisations. The film is free-standing and has that mean ε, and the sunlight is AM1.5G. The sphere is far smaller than the wavelength, and a value for a range is a mean over photon energy. The dip is the lowest clear local minimum from 390 to 750 nm, and its place is only rough.", "r²SCAN puts the filled d bands of Au too high, so any transitions from them begin too low, in a true metal by some tenths of an eV.", "The lowest plasmon is taken as the first energy at which ε₁ rises through zero with an ε₂ under 2, or under 5 if that zero is sharp. The strongest peak of energy loss can lie far higher. Over 8 eV ε₁ often grazes zero, so the plasmon can be many eV wide, and another zero could have counted. Its energy hasn't been tested against measurement."], "structure": {"cell": {"a": 4.479, "b": 4.497, "c": 10.325}, "sites": [["Sr", "2a", 0, 0, 0], ["Au", "2b", 0, 0.5, 0.2522], ["Zn", "2a", 0, 0, 0.6231], ["Zn", "2b", 0, 0.5, 0.7494], ["Ga", "2a", 0, 0, 0.376]], "relaxed_in": "r²SCAN", "starting_structure": "a calculated one from the Alexandria database"}, "values": {"unscreened_plasma_energy_of_free_electrons_eV": 5.61, "least_unscreened_plasma_energy_over_polarisations_eV": 5.44, "polarisation_of_plasmon_and_onset": "none, as they are those of the mean ε", "lowest_plasmon_eV": 11.37, "interband_onset_eV": null, "reflectance_percent": {"450 nm": 66, "550 nm": 68, "633 nm": 70, "650 nm": 71}, "permittivity_at_633_nm": {"ε1": -13, "ε2": 15}, "dip_in_reflectance": {"wavelength_nm": 580, "reflectance_percent": 66}, "interband_ε2": {"0.5 eV": 58, "0.75 eV": 46, "1 eV": 31, "1.25 eV": 26, "1.5 eV": 24, "2 eV": 14, "3 eV": 5.9, "5 eV": 6.2}, "plasmonic_quality_−ε1/ε2_at_633_nm": 0.83, "colour_CIELAB": {"L*": 86, "a*": -2, "b*": 2, "C*": 3}, "sunlight_absorbed_by_an_opaque_piece_percent": 29, "daylight_through_a_10_nm_film_percent": 27, "width_of_hyperbolic_range_eV": 0.0, "absorption_of_a_small_sphere_in_water_um2_per_um3": {"400 to 700 nm": 24, "700 to 1350 nm": 4.2}, "mean_interband_ε2_from_800_to_2500_nm": 36}, "ground_state": {"method": "r²SCAN", "program": "dft", "energy_above_hull_meV_per_atom": 56, "magnetic_order": "none"}, "notes_on_the_results": {"notes": ["The free electrons' plasma energy is 5.61 eV (5.6 along a, 5.8 along b and 5.4 along c). With the transitions between bands, the lowest plasmon lies at 11.37 eV, where the mean ε₁ rises through zero and ε₂, with the free electrons' part, is 0.99.", "The mean ε₂ of the transitions between bands is already over 1 at 0.3 eV, the lowest energy that is looked at, so no onset is given. A clear window, in which it stays under 1 just above the plasmon, is looked for only where the plasmon lies under 5 eV.", "At 633 nm, depending on the polarisation, it reflects 67% along a, 71% along b and 72% along c, a contrast of 6 points by the unrounded values.", "The absorption of a small sphere of it in water has no strong, clear peak between 0.5 and 5 eV, but rises to 79 μm² per μm³ by 5 eV. The sphere's plasmon needs ε₁ near −3.5 and a small ε₂.", "From 3.77 eV to 4.69 eV, ε₁ is negative for one polarisation and positive for another. But to count as hyperbolic it has to be larger in size than ε₂ in both, and no such range is 0.05 eV wide. Within that stretch it comes nearest at 4.52 eV, where ε is −2.2 + 4.8i along a, −1.9 + 4.9i along b and 1.1 + 6.3i along c."]}, "run_times": {"this_property": ["r²SCAN single point with independent-particle optics (5 atoms, 600 k-points, 71 bands, k·p interpolation between the k-points): 97 s on 4 vCPUs (Intel Xeon)."]}}